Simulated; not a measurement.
{"step": "CCHCHC* → CHCHC* + C*", "face": "θ-CuAl₂(001)", "about": "Part of a network of reactions for the thermal atomic layer deposition of CuAl2 on itself. The slab was cut from the crystal at rev-vdW-DF2's lattice (a = 6.044, c = 4.870 Å), and is 7.1 Å thick, with its lowest 55% of atoms held and Al outermost. In rev-vdW-DF2 it had the lowest surface energy of 29 endings of 9 low-index faces that aren't polar, each in its smallest cell, at chemical potentials midway between those of the film's equilibria with its two neighbouring solids. In rev-vdW-DF2's tests of this slab with Cl, CO and an adatom, a finer k-mesh than the energies' moved an energy of adsorption by up to 0.07 eV (5.8%), a wider cell (where the site was the same) by 0.02 eV (1.8%), and more held layers by 0.10 eV (8.0%), where the percentages are of those energies' mean size. The film is taken to be this form of the crystal, though it may grow in another, or be amorphous.", "method": "Plane-wave PAW DFT in our DFT code. rev-vdW-DF2 made the structures and vibrations, from starts that learned potentials proposed, and r²SCAN+rVV10, optB88-vdW and RPBE are single points on those structures. optB88-vdW is close kin to rev-vdW-DF2, so their agreement shows little, and RPBE has no dispersion, so it binds large fragments too weakly. A star marks what is adsorbed. Each fragment is alone in its cell on a clean face, where a film that grows is crowded and rough. Energies are electronic, with no zero-point energy unless they say so. The slab is Al64Cu24, with its lowest 48 atoms held, in a cell of 1.46 nm² by 25 Å, with a dipole correction. Its k-mesh is 3×3 for structures and 3×3 for energies, which are extrapolated from a Gaussian smearing of 0.2 eV. Each energy had a search for lower electronic states. rev-vdW-DF2's also tested for a magnet, and the other methods have spin only where it found one. Wavenumbers are with the slab held still, so by the reduced mass the stretch of a bond to one of its atoms is too low, by up to about half where that atom is much the lighter. Reactants and products are each at their lowest found, and apart, from runs that aren't among those timed here. Atoms count as bonded within 1.22 times the sum of their covalent radii plus 0.1 Å, and hollows of different stacking aren't told apart.", "search": "The learned potential PET-MAD began 18 scans and 40 guesses with the bonds half made, and refined the lowest, which it also tried at 24 other places. Another learned potential climbed from 32 copies of the lowest tops. DFT tried 1 of the lowest paths, and a lower one may exist. Moves between sites and conformers are taken to be faster than the step. One calculator jumped between all these structures, which is the likely cause of any warning on its trajectory's energy.", "known_errors": ["Against 15 barriers of small molecules on Ru, Rh, Ir and NiAl, derived from measurements (three are those of functionals that match molecular beams, one of them RPBE), the mean absolute error was 0.41 eV (46% of the mean size) in rev-vdW-DF2, 0.50 (55%) in r²SCAN+rVV10, 0.35 (39%) in optB88-vdW and 0.16 (18%) in RPBE. On average rev-vdW-DF2 put the 7 from the gas 0.56 eV (77%) too low, the 5 splittings on the surface 0.29 eV (31%) too low and the 3 recombinations 0.28 eV (22%) too high. In rev-vdW-DF2, 29 differences between them of over 0.2 eV (0.87 on average) were 58% off, and 86% had the right sign. So rev-vdW-DF2 missed our pass mark (0.2 eV and 25%, with differences under 50% off and 85% right in sign). RPBE met it. Trends between faces are barely tested. No measured case had a halogen, a precursor or a large ligand, or was on Mo or a silicide.", "A random 162 steps were searched again on PET-MAD alone, about three times as hard and from another seed. In rev-vdW-DF2 its top was over 0.1 eV lower (about 14% of a typical barrier) in 24, and that much higher in 11. Only 10 of the lower ones were converged saddles that lead to the products, and those were at most 0.5 eV lower.", "As a test of the program alone, VASP made r²SCAN+rVV10 single points on the same structures for 1099 steps of smaller fragments without spin. Its barriers differed from our DFT code's by a mean 0.004 eV (0.6% of their mean size), and by at most 0.03."], "outcome": "The top is a saddle that was converged on DFT's forces, with a negative curvature along its mode. DFT relaxations from its two sides gave the structures before and after it. Those could stop at 0.05 eV/Å, so either may be a shelf and no true minimum.", "top_above_the_reactants_eV": {"rev-vdW-DF2": 1.2, "r²SCAN+rVV10": 1.29, "optB88-vdW": 1.17, "RPBE": 1.18, "range": "0.12 eV, 10% of their mean size (0.12 eV without RPBE)"}, "reaction_energy_eV": {"rev-vdW-DF2": 0.25, "r²SCAN+rVV10": 0.35, "optB88-vdW": 0.15, "RPBE": 0.1, "range": "0.25 eV, 118% of their mean size (0.20 eV without RPBE)", "signs": "agree"}, "rates": {"about": "By transition-state theory, at kT/h over the highest in free energy of the top and the two sides, with no tunnelling, diffusion or count of equivalent paths. Where two fragments meet, a constant is per site, and is to be multiplied by both coverages. The adsorbate's atoms vibrate harmonically on a rigid slab, with imaginary modes and those under 50 cm⁻¹ raised to that, which understates the entropy of what is loosely bound.", "°C": [200, 300, 400], "forward": {"rev-vdW-DF2_zero_point_change_to_the_top_eV": -0.07, "rev-vdW-DF2_prefactor_over_the_top_at_300_°C_per_s": "6.9e+12", "log10_rate_constant_per_s": {"rev-vdW-DF2": [0.8, 3.0, 4.5], "r²SCAN+rVV10": [-0.2, 2.1, 3.8], "optB88-vdW": [1.0, 3.2, 4.6], "RPBE": [0.9, 3.1, 4.6], "range": [1.2, 1.1, 0.8], "range_without_RPBE": [1.2, 1.1, 0.8]}}, "backward": {"rev-vdW-DF2_zero_point_change_to_the_top_eV": -0.03, "rev-vdW-DF2_prefactor_over_the_top_at_300_°C_per_s": "4.0e+12", "log10_rate_constant_per_s": {"rev-vdW-DF2": [2.8, 4.6, 5.8], "r²SCAN+rVV10": [2.9, 4.6, 5.8], "optB88-vdW": [2.0, 3.9, 5.2], "RPBE": [1.3, 3.3, 4.7], "range": [1.6, 1.3, 1.1], "range_without_RPBE": [0.9, 0.7, 0.6]}}}, "in_rev-vdW-DF2": {"apart": {"CCHCHC*": "C to 3 Al (×2)", "C*": "C to 4 Al and 1 Cu", "CHCHC*": "C to 3 Al; C to 1 Al"}, "along_the_path": {"before": {"eV_against_the_top_on_the_structures_mesh": -0.87, "parting_C4–C6_Å": 1.51, "bonded": "C to 3 Al; C to 1 Al; C to 4 Al and 1 Cu"}, "top": {"eV_against_the_top_on_the_structures_mesh": 0.0, "parting_C4–C6_Å": 2.19, "bonded": "C to 3 Al; C to 1 Al (×2); C to 4 Al and 1 Cu"}, "after": {"eV_against_the_top_on_the_structures_mesh": -0.91, "parting_C4–C6_Å": 3.36, "bonded": "C to 3 Al; C to 1 Al; C to 4 Al and 1 Cu"}}, "at_the_top": {"bonds_to_the_slab_Å": {"C1–Al(s)": [2.01, 2.01, 2.04], "C2–Al(s)": [2.55], "C4–Al(s)": [2.0], "C6–Cu(s)": [2.0], "C6–Al(s)": [2.08, 2.09, 2.11, 2.32]}, "own_bonds_Å": {"C1–C2": 1.43, "C2–H3": 1.1, "C2–C4": 1.41, "C4–H5": 1.1}, "bader_charge_e": -4.6, "bader_charges_e": {"C1": -1.86, "C2": -0.06, "H3": 0.02, "C4": -0.62, "H5": 0.03, "C6": -2.12}, "work_function_eV": {"clean": 4.06, "with_it": 4.03}, "d_band_centre_of_the_bonded_atoms_when_clean_eV": -3.8, "largest_move_of_a_slab_atom_Å": 0.74, "wavenumbers_cm-1": "309i 197 279 360 382 427 435 454 468 678 753 882 1044 1148 1198 1310 2950 3028", "structure_Å": "C1 0.00 0.00 1.27; C2 -0.47 0.78 2.37; H3 -0.09 0.59 3.39; C4 -1.33 1.89 2.18; H5 -1.51 2.53 3.05; C6 -0.38 3.34 0.83; Al(s) -1.35 -0.57 -0.10; Al(s) 0.73 1.63 0.29; Al(s) 1.30 -1.32 0.50; Al(s) -2.39 2.22 0.51; Cu(s) -0.57 3.20 -1.16; Al(s) -1.49 5.03 0.35; Al(s) 1.35 4.40 0.34"}}, "run_times": ["a search for a fragment's poses with the learned potential PET-MAD (94 atoms): 641 s on 16 vCPUs (AMD EPYC).", "a search for a step's saddles with the learned potential PET-MAD (94 atoms): 683 s on 16 vCPUs (AMD EPYC).", "rev-vdW-DF2 search for a saddle and its ends in our DFT code, with the learned potential PET-MAD choosing the steps (94 atoms): 764 s on 16 vCPUs (AMD EPYC).", "rev-vdW-DF2 relaxation of a slab in our DFT code (88 atoms): 45 s on 16 vCPUs (AMD EPYC).", "rev-vdW-DF2 single point on a slab in our DFT code, with a search for lower electronic states, 3 runs (88 to 94 atoms): 29 to 243 s each on 16 vCPUs (AMD EPYC).", "r²SCAN+rVV10 single point on a slab in our DFT code, with a search for lower electronic states, 2 runs (88 to 94 atoms): 112 to 128 s each on 16 vCPUs (AMD EPYC).", "optB88-vdW single point on a slab in our DFT code, with a search for lower electronic states, 2 runs (88 to 94 atoms): 32 to 48 s each on 16 vCPUs (AMD EPYC).", "RPBE single point on a slab in our DFT code, with a search for lower electronic states, 2 runs (88 to 94 atoms): 33 to 34 s each on 16 vCPUs (AMD EPYC).", "searches for saddles and their ends with a learned potential, and not DFT (94 atoms): 24 s on one shared H100.", "rev-vdW-DF2 force constants of an adsorbate by finite differences in our DFT code (94 atoms): 1,479 s on 16 vCPUs (AMD EPYC)."]}